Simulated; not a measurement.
{"formula": "Pb(OH)I", "space_group": "Pnma", "property": "effective masses", "method": {"name": "r²SCAN without spin–orbit coupling or phonons, as the bare bands' conductivity masses, averaged over each edge's carriers at 300 K", "program": "The DFT code and BoltzTraP2 26.3.1", "known_error": "Without spin–orbit coupling, masses in compounds of Tl, Pb, Bi, Po or At can be far off, and in our tests on two lead chalcogenides were about four times the measured ones or more."}, "notes": ["A carrier's mass is the harmonic mean over directions.", "The distance to the next band is the least at one k-point, among the states within 0.1 eV of the edge.", "Spin–orbit coupling on its heavy atoms can change the masses markedly.", "Coordinates of k are in the reciprocal axes of the conventional cell.", "The remaining notes are on the crystal's structure and ground state.", "The gap in r²SCAN is typically 20 to 30% too narrow, by our tests.", "With spin–orbit coupling a gap in r²SCAN is usually too narrow, so it needn't be nearer the real one than the gap without."], "structure": {"cell": {"a": 7.915, "b": 4.233, "c": 10.557}, "sites": [["Pb", "4c", 0.1803, 0.25, 0.0794], ["O", "4c", 0.3858, 0.25, 0.4656], ["H", "4c", 0.3146, 0.25, 0.3911], ["I", "4c", 0.4483, 0.25, 0.8189]], "relaxed_in": "r²SCAN", "starting_structure": "a measured one from the Crystallography Open Database"}, "values": {"electron_mass_mₑ": 0.66, "electron_masses_by_direction_mₑ": {"along b": 0.38, "along a": 0.63, "along c": 2.8}, "electron_density_of_states_mass_mₑ": 1.3, "effective_density_of_conduction_states_at_300_K_per_cm3": 3.7e+19, "conduction_bottom_at": "near k = (0.33, 0, 0)", "distance_to_the_next_conduction_band_eV": 0.0, "hole_mass_mₑ": 1.3, "hole_masses_by_direction_mₑ": {"along b": 0.6, "along a": 2.5, "along c": 5.5}, "hole_density_of_states_mass_mₑ": 2.7, "effective_density_of_valence_states_at_300_K_per_cm3": 1.1e+20, "valence_top_at": "Γ", "distance_to_the_next_valence_band_eV": 0.0}, "ground_state": {"method": "r²SCAN", "program": "dft", "energy_above_hull_meV_per_atom": 0, "magnetic_order": "none"}, "run_times": {"this_property": ["r²SCAN single point with band energies, 7 runs (16 atoms, 36 k-points): from 6 s (bands at 1 k-point) to 91 s (bands at 208 k-points) on 4 vCPUs, summing to 4.7 min.", "BoltzTraP2, band interpolation and Boltzmann transport (16 atoms, 10 bands, 709 irreducible k-points): 23 s on 4 vCPUs (AMD EPYC).", "Together these used 20 vCPU-minutes."]}}